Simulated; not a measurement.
{"material": "amorphous Si₀.₆Sn₀.₄O₂ on GaN", "family": "amorphous insulators on GaN and silicon carbide", "design": {"channel": "GaN", "host": "Si", "guest": "Sn", "share": 0.4, "nitrogen": 0}, "what": "one periodic stack of amorphous Si₀.₆Sn₀.₄O₂ and GaN(0001), with two interfaces", "formula": "Ga120Sn16H18N120O89Si24", "method": "Quenched from the melt with the learned potential PET-MAD, and partly relaxed in r²SCAN with the channel's inner planes held. The barriers use this stack's line-up, HSE06 edges for the channel, and dielectric-dependent PBE0 edges for the vibrating glass. The channel is two mirrored halves, whose backs are capped with hydrogen and face each other across a gap.", "check_against_measurements": {"summary": "Barriers for holes were compared with 18 photoemission values from three groups, mostly of simple oxides on GaN. A change of insulator within one group's values was 0.63 eV off, against 1.03 eV for predicting no change, but among the metal oxides alone it was hardly better than predicting no change. Barriers for electrons failed the same check (1.6 eV off, no better than no change), and oxynitrides, the interface's own dipole and the other properties are unchecked.", "properties": {"barrier for holes": {"bar": "missed, with an error in a change of 0.63 eV, where 0.5 was allowed and predicting no change gives 1.03", "least_change_taken_as_resolved": "0.65 eV"}}, "failed": {"barrier for electrons": "an error in a change of 1.63 eV, against a bar of 0.50 and 1.60 for predicting no change"}}, "known_limit": "Against 12 measured cases on GaN and SiC, ten of this method's conduction edges were within about 0.8 eV, as often high as low. MgO's was about 3 eV too low, and that of an oxide of Al and Ti 1.5 eV too high. So a change in the barrier for electrons between insulators was no better than predicting none.", "caveats": ["By our own rule, a cell is partly crystallised if its cations' strongest Bragg peak is over half a perfect crystal's. Glassy ones have 0.15 to 0.4 of it, and some lie between.", "The hybrid's gaps of these glasses can miss those of real films by about 2 eV either way. Silica's is 9.9 eV against a measured 8.9 (Afanas'ev and Stesmans, 2000), and MgO's barriers on GaN are 2.3 eV for holes and 0.1 for electrons, against a measured 1.2 and 2.8 (Supardan and colleagues, 2019)."], "against_photoemission": "This very pair wasn't compared. In the check's SiO₂ on GaN, the barrier for holes is within 0.1 eV of the median of 2 series of measurements (whose values span 1.2 eV). This design may miss by another amount.", "quench_ps": 13.8, "partly_crystallised": false, "strongest_bragg_peak_of_the_cations": 0.225, "barriers_ev": {"electrons": 0.162, "holes": 2.744}, "r2scan_gap_at_one_k_point_ev": 1.901, "largest_force_left_ev_angstrom": 0.056, "structure_from_learned_potential": {"lattice_angstrom": [[9.567, 5.524, 0.0], [-9.567, 5.524, 0.0], [0.0, 0.0, 48.526]], "sites_fractional": [["Ga", 0.0034, 0.5003, 0.5785], ["Ga", 0.1606, 0.8275, 0.5763], ["Ga", 0.9971, 0.0043, 0.5797], ["Ga", 0.1664, 0.3332, 0.5794], ["Ga", 0.3298, 0.6654, 0.5769], ["Ga", 0.3337, 0.1662, 0.5775], ["Ga", 0.4994, 0.5003, 0.5776], ["Ga", 0.6654, 0.8311, 0.5769], ["Ga", 0.496, 0.0005, 0.5763], ["Ga", 0.6734, 0.3424, 0.5786], ["Ga", 0.8355, 0.6732, 0.5766], ["Ga", 0.8263, 0.1663, 0.5817], ["N", 0.1646, 0.6626, 0.5633], ["N", 0.3278, 0.9954, 0.5644], ["N", 0.1668, 0.1671, 0.5654], ["N", 0.3338, 0.4998, 0.5648], ["N", 0.4994, 0.8339, 0.5644], ["N", 0.5032, 0.3357, 0.565], ["N", 0.6656, 0.6652, 0.5641], ["N", 0.8281, 0.0022, 0.5657], ["N", 0.6641, 0.171, 0.5654], ["N", 0.8386, 0.5071, 0.5648], ["N", 0.9988, 0.8407, 0.5641], ["N", 0.9963, 0.3273, 0.566], ["Ga", 0.166, 0.6655, 0.5241], ["Ga", 0.3324, 0.9993, 0.5244], ["Ga", 0.1663, 0.1666, 0.5253], ["Ga", 0.3331, 0.4995, 0.5248], ["Ga", 0.4998, 0.8331, 0.5245], ["Ga", 0.5009, 0.3337, 0.5249], ["Ga", 0.6664, 0.6662, 0.5243], ["Ga", 0.8331, 0.0012, 0.5254], ["Ga", 0.6674, 0.1678, 0.5252], ["Ga", 0.8345, 0.5009, 0.5248], ["Ga", 0.9998, 0.8351, 0.5245], ["Ga", 0.9993, 0.3317, 0.5257], ["N", 0.0, 0.5, 0.5115], ["N", 0.1667, 0.8333, 0.5115], ["N", 0.0, 0.0, 0.5115], ["N", 0.1667, 0.3333, 0.5115], ["N", 0.3333, 0.6667, 0.5115], ["N", 0.3333, 0.1667, 0.5115], ["N", 0.5, 0.5, 0.5115], ["N", 0.6667, 0.8333, 0.5115], ["N", 0.5, 0.0, 0.5115], ["N", 0.6667, 0.3333, 0.5115], ["N", 0.8333, 0.6667, 0.5115], ["N", 0.8333, 0.1667, 0.5115], ["Ga", 0.0, 0.5, 0.4712], ["Ga", 0.1667, 0.8333, 0.4712], ["Ga", 0.0, 0.0, 0.4712], ["Ga", 0.1667, 0.3333, 0.4712], ["Ga", 0.3333, 0.6667, 0.4712], ["Ga", 0.3333, 0.1667, 0.4712], ["Ga", 0.5, 0.5, 0.4712], ["Ga", 0.6667, 0.8333, 0.4712], ["Ga", 0.5, 0.0, 0.4712], ["Ga", 0.6667, 0.3333, 0.4712], ["Ga", 0.8333, 0.6667, 0.4712], ["Ga", 0.8333, 0.1667, 0.4712], ["N", 0.1667, 0.6667, 0.458], ["N", 0.3333, 1.0, 0.458], ["N", 0.1667, 0.1667, 0.458], ["N", 0.3333, 0.5, 0.458], ["N", 0.5, 0.8333, 0.458], ["N", 0.5, 0.3333, 0.458], ["N", 0.6667, 0.6667, 0.458], ["N", 0.8333, 1.0, 0.458], ["N", 0.6667, 0.1667, 0.458], ["N", 0.8333, 0.5, 0.458], ["N", 0.0, 0.8333, 0.458], ["N", 1.0, 0.3333, 0.458], ["Ga", 0.1667, 0.6667, 0.4176], ["Ga", 0.3333, 1.0, 0.4176], ["Ga", 0.1667, 0.1667, 0.4176], ["Ga", 0.3333, 0.5, 0.4176], ["Ga", 0.5, 0.8333, 0.4176], ["Ga", 0.5, 0.3333, 0.4176], ["Ga", 0.6667, 0.6667, 0.4176], ["Ga", 0.8333, 1.0, 0.4176], ["Ga", 0.6667, 0.1667, 0.4176], ["Ga", 0.8333, 0.5, 0.4176], ["Ga", 0.0, 0.8333, 0.4176], ["Ga", 1.0, 0.3333, 0.4176], ["N", 0.0, 0.5, 0.4044], ["N", 0.1667, 0.8333, 0.4044], ["N", 0.0, 0.0, 0.4044], ["N", 0.1667, 0.3333, 0.4044], ["N", 0.3333, 0.6667, 0.4044], ["N", 0.3333, 0.1667, 0.4044], ["N", 0.5, 0.5, 0.4044], ["N", 0.6667, 0.8333, 0.4044], ["N", 0.5, 0.0, 0.4044], ["N", 0.6667, 0.3333, 0.4044], ["N", 0.8333, 0.6667, 0.4044], ["N", 0.8333, 0.1667, 0.4044], ["Ga", 0.0, 0.5, 0.3641], ["Ga", 0.1667, 0.8333, 0.3641], ["Ga", 0.0, 0.0, 0.3641], ["Ga", 0.1667, 0.3333, 0.3641], ["Ga", 0.3333, 0.6667, 0.3641], ["Ga", 0.3333, 0.1667, 0.3641], ["Ga", 0.5, 0.5, 0.3641], ["Ga", 0.6667, 0.8333, 0.3641], ["Ga", 0.5, 0.0, 0.3641], ["Ga", 0.6667, 0.3333, 0.3641], ["Ga", 0.8333, 0.6667, 0.3641], ["Ga", 0.8333, 0.1667, 0.3641], ["N", 0.1667, 0.6667, 0.3509], ["N", 0.3333, 1.0, 0.3509], ["N", 0.1667, 0.1667, 0.3509], ["N", 0.3333, 0.5, 0.3509], ["N", 0.5, 0.8333, 0.3509], ["N", 0.5, 0.3333, 0.3509], ["N", 0.6667, 0.6667, 0.3509], ["N", 0.8333, 1.0, 0.3509], ["N", 0.6667, 0.1667, 0.3509], ["N", 0.8333, 0.5, 0.3509], ["N", 0.0, 0.8333, 0.3509], ["N", 1.0, 0.3333, 0.3509], ["H", 0.3333, 1.0, 0.3299], ["H", 0.1667, 0.1667, 0.3299], ["H", 0.3333, 0.5, 0.3299], ["H", 0.5, 0.8333, 0.3299], ["H", 0.6667, 0.6667, 0.3299], ["H", 0.6667, 0.1667, 0.3299], ["H", 0.8333, 0.5, 0.3299], ["H", 0.0, 0.8333, 0.3299], ["H", 1.0, 0.3333, 0.3299], ["Ga", 0.999, 0.4985, 0.9998], ["Ga", 0.1705, 0.8263, 0.9964], ["Ga", 0.0061, 0.0013, 0.9995], ["Ga", 0.1648, 0.3327, 0.0004], ["Ga", 0.3288, 0.6687, 0.9977], ["Ga", 0.3353, 0.167, 0.0016], ["Ga", 0.501, 0.4969, 0.9997], ["Ga", 0.6609, 0.8313, 0.0006], ["Ga", 0.4887, 0.9904, 0.9981], ["Ga", 0.6642, 0.3297, 0.0017], ["Ga", 0.8328, 0.6724, 0.0012], ["Ga", 0.8307, 0.1675, 0.001], ["N", 0.161, 0.6616, 0.0138], ["N", 0.3272, 0.9977, 0.0132], ["N", 0.1667, 0.1682, 0.0129], ["N", 0.3346, 0.4977, 0.0125], ["N", 0.499, 0.8311, 0.014], ["N", 0.502, 0.3331, 0.015], ["N", 0.6659, 0.6663, 0.0131], ["N", 0.8355, 0.9993, 0.0114], ["N", 0.6609, 0.1619, 0.0137], ["N", 0.8313, 0.5019, 0.0112], ["N", 0.0007, 0.834, 0.0128], ["N", 0.9987, 0.3317, 0.014], ["Ga", 0.1669, 0.667, 0.053], ["Ga", 0.3325, 0.9987, 0.0529], ["Ga", 0.1669, 0.1673, 0.0534], ["Ga", 0.3339, 0.5005, 0.0527], ["Ga", 0.4991, 0.8329, 0.0533], ["Ga", 0.5002, 0.3335, 0.0542], ["Ga", 0.6661, 0.6664, 0.0535], ["Ga", 0.8338, 0.9997, 0.0528], ["Ga", 0.6648, 0.1649, 0.0535], ["Ga", 0.8337, 0.5003, 0.0532], ["Ga", 0.0016, 0.8339, 0.053], ["Ga", 0.0003, 0.3336, 0.0537], ["N", 0.0, 0.5, 0.0667], ["N", 0.1667, 0.8333, 0.0667], ["N", 0.0, 0.0, 0.0667], ["N", 0.1667, 0.3333, 0.0667], ["N", 0.3333, 0.6667, 0.0667], ["N", 0.3333, 0.1667, 0.0667], ["N", 0.5, 0.5, 0.0667], ["N", 0.6667, 0.8333, 0.0667], ["N", 0.5, 0.0, 0.0667], ["N", 0.6667, 0.3333, 0.0667], ["N", 0.8333, 0.6667, 0.0667], ["N", 0.8333, 0.1667, 0.0667], ["Ga", 0.0, 0.5, 0.107], ["Ga", 0.1667, 0.8333, 0.107], ["Ga", 0.0, 0.0, 0.107], ["Ga", 0.1667, 0.3333, 0.107], ["Ga", 0.3333, 0.6667, 0.107], ["Ga", 0.3333, 0.1667, 0.107], ["Ga", 0.5, 0.5, 0.107], ["Ga", 0.6667, 0.8333, 0.107], ["Ga", 0.5, 0.0, 0.107], ["Ga", 0.6667, 0.3333, 0.107], ["Ga", 0.8333, 0.6667, 0.107], ["Ga", 0.8333, 0.1667, 0.107], ["N", 0.1667, 0.6667, 0.1202], ["N", 0.3333, 1.0, 0.1202], ["N", 0.1667, 0.1667, 0.1202], ["N", 0.3333, 0.5, 0.1202], ["N", 0.5, 0.8333, 0.1202], ["N", 0.5, 0.3333, 0.1202], ["N", 0.6667, 0.6667, 0.1202], ["N", 0.8333, 1.0, 0.1202], ["N", 0.6667, 0.1667, 0.1202], ["N", 0.8333, 0.5, 0.1202], ["N", 0.0, 0.8333, 0.1202], ["N", 1.0, 0.3333, 0.1202], ["Ga", 0.1667, 0.6667, 0.1606], ["Ga", 0.3333, 1.0, 0.1606], ["Ga", 0.1667, 0.1667, 0.1606], ["Ga", 0.3333, 0.5, 0.1606], ["Ga", 0.5, 0.8333, 0.1606], ["Ga", 0.5, 0.3333, 0.1606], ["Ga", 0.6667, 0.6667, 0.1606], ["Ga", 0.8333, 1.0, 0.1606], ["Ga", 0.6667, 0.1667, 0.1606], ["Ga", 0.8333, 0.5, 0.1606], ["Ga", 0.0, 0.8333, 0.1606], ["Ga", 1.0, 0.3333, 0.1606], ["N", 0.0, 0.5, 0.1738], ["N", 0.1667, 0.8333, 0.1738], ["N", 0.0, 0.0, 0.1738], ["N", 0.1667, 0.3333, 0.1738], ["N", 0.3333, 0.6667, 0.1738], ["N", 0.3333, 0.1667, 0.1738], ["N", 0.5, 0.5, 0.1738], ["N", 0.6667, 0.8333, 0.1738], ["N", 0.5, 0.0, 0.1738], ["N", 0.6667, 0.3333, 0.1738], ["N", 0.8333, 0.6667, 0.1738], ["N", 0.8333, 0.1667, 0.1738], ["Ga", 0.0, 0.5, 0.2141], ["Ga", 0.1667, 0.8333, 0.2141], ["Ga", 0.0, 0.0, 0.2141], ["Ga", 0.1667, 0.3333, 0.2141], ["Ga", 0.3333, 0.6667, 0.2141], ["Ga", 0.3333, 0.1667, 0.2141], ["Ga", 0.5, 0.5, 0.2141], ["Ga", 0.6667, 0.8333, 0.2141], ["Ga", 0.5, 0.0, 0.2141], ["Ga", 0.6667, 0.3333, 0.2141], ["Ga", 0.8333, 0.6667, 0.2141], ["Ga", 0.8333, 0.1667, 0.2141], ["N", 0.1667, 0.6667, 0.2273], ["N", 0.3333, 1.0, 0.2273], ["N", 0.1667, 0.1667, 0.2273], ["N", 0.3333, 0.5, 0.2273], ["N", 0.5, 0.8333, 0.2273], ["N", 0.5, 0.3333, 0.2273], ["N", 0.6667, 0.6667, 0.2273], ["N", 0.8333, 1.0, 0.2273], ["N", 0.6667, 0.1667, 0.2273], ["N", 0.8333, 0.5, 0.2273], ["N", 0.0, 0.8333, 0.2273], ["N", 1.0, 0.3333, 0.2273], ["H", 0.3333, 1.0, 0.2483], ["H", 0.1667, 0.1667, 0.2483], ["H", 0.3333, 0.5, 0.2483], ["H", 0.5, 0.8333, 0.2483], ["H", 0.6667, 0.6667, 0.2483], ["H", 0.6667, 0.1667, 0.2483], ["H", 0.8333, 0.5, 0.2483], ["H", 0.0, 0.8333, 0.2483], ["H", 1.0, 0.3333, 0.2483], ["Sn", 0.6582, 0.6476, 0.6405], ["O", 0.8047, 0.6404, 0.815], ["Sn", 0.4067, 0.8578, 0.9376], ["O", 0.9693, 0.1013, 0.8226], ["O", 0.5751, 0.1869, 0.6524], ["O", 0.372, 0.703, 0.8208], ["O", 0.2029, 0.1901, 0.7732], ["O", 0.4624, 0.0545, 0.8694], ["O", 0.2725, 0.5521, 0.8679], ["O", 0.9877, 0.6515, 0.7502], ["O", 0.0024, 0.852, 0.9132], ["O", 0.5221, 0.4914, 0.6165], ["Si", 0.0223, 0.8531, 0.8799], ["O", 0.8423, 0.988, 0.9355], ["O", 0.9586, 0.9828, 0.6952], ["Sn", 0.0314, 0.15, 0.9316], ["Sn", 0.5257, 0.7829, 0.6997], ["Si", 0.6889, 0.1836, 0.9484], ["O", 0.3191, 0.479, 0.765], ["Si", 0.2947, 0.5435, 0.9008], ["O", 0.9159, 0.5992, 0.6485], ["O", 0.6741, 0.7816, 0.8178], ["O", 0.1151, 0.9232, 0.8118], ["O", 0.3858, 0.284, 0.8707], ["O", 0.4583, 0.0307, 0.7486], ["Si", 0.5056, 0.3224, 0.9519], ["O", 0.9761, 0.4504, 0.6148], ["Si", 0.7963, 0.1583, 0.8919], ["O", 0.0423, 0.5946, 0.6998], ["O", 0.6512, 0.3091, 0.96], ["O", 0.7907, 0.4417, 0.7199], ["O", 0.4557, 0.9147, 0.7022], ["Si", 0.6499, 0.6171, 0.815], ["Si", 0.5318, 0.1364, 0.7744], ["O", 0.8219, 0.1968, 0.9642], ["O", 0.9712, 0.2994, 0.7173], ["Si", 0.5072, 0.064, 0.7167], ["O", 0.7908, 0.7954, 0.6648], ["O", 0.082, 0.7847, 0.9619], ["O", 0.5538, 0.5182, 0.8409], ["Si", 0.8335, 0.8238, 0.698], ["O", 0.1972, 0.4773, 0.6636], ["O", 0.046, 0.2184, 0.6606], ["O", 0.9685, 0.0306, 0.6154], ["Si", 0.3524, 0.2994, 0.9023], ["O", 0.5458, 0.0462, 0.9598], ["O", 0.0115, 0.4864, 0.9625], ["Sn", 0.1388, 0.1082, 0.809], ["O", 0.9196, 0.8912, 0.8633], ["O", 0.7755, 0.2219, 0.8633], ["O", 0.4715, 0.1781, 0.703], ["Si", 0.1387, 0.4731, 0.9506], ["O", 0.4965, 0.9814, 0.6147], ["Si", 0.9309, 0.6086, 0.7189], ["O", 0.0745, 0.6436, 0.8023], ["O", 0.3702, 0.1918, 0.965], ["Sn", 0.6023, 0.1378, 0.8405], ["O", 0.6117, 0.9643, 0.6568], ["Sn", 0.5314, 0.8535, 0.8016], ["Sn", 0.4776, 0.7981, 0.6335], ["Si", 0.8575, 0.4456, 0.634], ["O", 0.2851, 0.7939, 0.862], ["O", 0.8431, 0.3579, 0.6638], ["O", 0.3345, 0.8296, 0.9749], ["O", 0.3645, 0.4499, 0.9066], ["Sn", 0.6623, 0.3144, 0.6875], ["O", 0.576, 0.9425, 0.9153], ["O", 0.6193, 0.8021, 0.9635], ["Si", 0.0034, 0.851, 0.9465], ["O", 0.8741, 0.7097, 0.7087], ["O", 0.5428, 0.4725, 0.9641], ["O", 0.2032, 0.3527, 0.6155], ["O", 0.833, 0.7602, 0.9555], ["Si", 0.1967, 0.3426, 0.6483], ["O", 0.1992, 0.1787, 0.9119], ["Si", 0.7363, 0.8247, 0.9411], ["O", 0.3804, 0.6305, 0.7206], ["Sn", 0.9928, 0.0194, 0.6548], ["O", 0.9923, 0.7064, 0.8657], ["O", 0.3354, 0.2877, 0.8199], ["O", 0.674, 0.0094, 0.8253], ["O", 0.7678, 0.1599, 0.6183], ["O", 0.3135, 0.6686, 0.6143], ["O", 0.2888, 0.5829, 0.963], ["Si", 0.6262, 0.0889, 0.636], ["O", 0.7096, 0.3901, 0.6168], ["Si", 0.4677, 0.3475, 0.8424], ["O", 0.9688, 0.4232, 0.7701], ["O", 0.4879, 0.0332, 0.8025], ["Si", 0.5876, 0.8312, 0.896], ["O", 0.7207, 0.2033, 0.9159], ["O", 0.4837, 0.3067, 0.9191], ["O", 0.3678, 0.1582, 0.6136], ["Si", 0.0637, 0.5907, 0.7709], ["O", 0.7397, 0.9874, 0.8807], ["O", 0.3179, 0.3121, 0.6592], ["Sn", 0.809, 0.9562, 0.8432], ["O", 0.059, 0.8828, 0.6519], ["O", 0.6995, 0.1938, 0.7723], ["Si", 0.3124, 0.9321, 0.8794], ["Si", 0.3535, 0.6287, 0.7535], ["O", 0.405, 0.7025, 0.9113], ["O", 0.4965, 0.2594, 0.774], ["Si", 0.9891, 0.7488, 0.6324], ["Sn", 0.9995, 0.7317, 0.8253], ["O", 0.5761, 0.2969, 0.8334], ["O", 0.8393, 0.7142, 0.6151], ["O", 0.6188, 0.4498, 0.6654], ["O", 0.0563, 0.0104, 0.9603], ["O", 0.1492, 0.4853, 0.9174], ["Sn", 0.0312, 0.4199, 0.6855], ["O", 0.956, 0.2132, 0.901], ["O", 0.6316, 0.784, 0.6144], ["O", 0.6667, 0.7572, 0.9113], ["O", 0.6828, 0.1658, 0.7135], ["O", 0.5223, 0.7794, 0.8651], ["Sn", 0.8334, 0.2987, 0.7429], ["Sn", 0.3913, 0.3611, 0.7788], ["O", 0.2981, 0.9036, 0.9122], ["O", 0.1198, 0.3139, 0.9596], ["O", 0.7012, 0.811, 0.7149], ["O", 0.5042, 0.6828, 0.6635], ["O", 0.4952, 0.7715, 0.7652], ["Sn", 0.4717, 0.3091, 0.6388], ["Si", 0.3593, 0.7049, 0.8537], ["O", 0.186, 0.9637, 0.8724], ["O", 0.0995, 0.758, 0.6104], ["O", 0.2207, 0.6487, 0.7596], ["O", 0.5664, 0.5413, 0.7875]]}, "structure_after_r2scan": {"lattice_angstrom": [[9.567, 5.524, 0.0], [-9.567, 5.524, 0.0], [0.0, 0.0, 48.526]], "sites_fractional": [["Ga", 0.0044, 0.4994, 0.5782], ["Ga", 0.162, 0.8279, 0.5764], ["Ga", 0.9985, 0.0047, 0.5798], ["Ga", 0.1684, 0.3336, 0.5794], ["Ga", 0.3314, 0.6665, 0.5774], ["Ga", 0.3357, 0.1663, 0.5776], ["Ga", 0.5008, 0.5003, 0.5775], ["Ga", 0.6665, 0.831, 0.5769], ["Ga", 0.4981, 0.0011, 0.5761], ["Ga", 0.6751, 0.3429, 0.5785], ["Ga", 0.8375, 0.6737, 0.5767], ["Ga", 0.828, 0.1668, 0.5812], ["N", 0.1662, 0.6631, 0.5636], ["N", 0.3296, 0.9958, 0.5646], ["N", 0.1684, 0.1673, 0.5657], ["N", 0.3353, 0.5007, 0.5651], ["N", 0.5009, 0.8341, 0.5645], ["N", 0.5048, 0.3361, 0.5651], ["N", 0.6673, 0.6654, 0.5644], ["N", 0.8297, 0.0021, 0.5659], ["N", 0.6658, 0.1717, 0.5653], ["N", 0.84, 0.5073, 0.5649], ["N", 0.0003, 0.8409, 0.5643], ["N", 0.9983, 0.3275, 0.5659], ["Ga", 0.1663, 0.6656, 0.5241], ["Ga", 0.3325, 0.9994, 0.5244], ["Ga", 0.1664, 0.1666, 0.5253], ["Ga", 0.3332, 0.4998, 0.5249], ["Ga", 0.4999, 0.833, 0.5244], ["Ga", 0.5011, 0.3338, 0.5248], ["Ga", 0.6666, 0.6663, 0.5243], ["Ga", 0.8333, 0.0012, 0.5254], ["Ga", 0.6675, 0.1679, 0.525], ["Ga", 0.8346, 0.5011, 0.5247], ["Ga", 0.0001, 0.8352, 0.5245], ["Ga", 0.9996, 0.3318, 0.5255], ["N", 0.0, 0.5, 0.5115], ["N", 0.1667, 0.8333, 0.5115], ["N", 0.0, 0.0, 0.5115], ["N", 0.1667, 0.3333, 0.5115], ["N", 0.3333, 0.6667, 0.5115], ["N", 0.3333, 0.1667, 0.5115], ["N", 0.5, 0.5, 0.5115], ["N", 0.6667, 0.8333, 0.5115], ["N", 0.5, 0.0, 0.5115], ["N", 0.6667, 0.3333, 0.5115], ["N", 0.8333, 0.6667, 0.5115], ["N", 0.8333, 0.1667, 0.5115], ["Ga", 0.0, 0.5, 0.4712], ["Ga", 0.1667, 0.8333, 0.4712], ["Ga", 0.0, 0.0, 0.4712], ["Ga", 0.1667, 0.3333, 0.4712], ["Ga", 0.3333, 0.6667, 0.4712], ["Ga", 0.3333, 0.1667, 0.4712], ["Ga", 0.5, 0.5, 0.4712], ["Ga", 0.6667, 0.8333, 0.4712], ["Ga", 0.5, 0.0, 0.4712], ["Ga", 0.6667, 0.3333, 0.4712], ["Ga", 0.8333, 0.6667, 0.4712], ["Ga", 0.8333, 0.1667, 0.4712], ["N", 0.1667, 0.6667, 0.458], ["N", 0.3333, 1.0, 0.458], ["N", 0.1667, 0.1667, 0.458], ["N", 0.3333, 0.5, 0.458], ["N", 0.5, 0.8333, 0.458], ["N", 0.5, 0.3333, 0.458], ["N", 0.6667, 0.6667, 0.458], ["N", 0.8333, 1.0, 0.458], ["N", 0.6667, 0.1667, 0.458], ["N", 0.8333, 0.5, 0.458], ["N", 0.0, 0.8333, 0.458], ["N", 1.0, 0.3333, 0.458], ["Ga", 0.1667, 0.6667, 0.4176], ["Ga", 0.3333, 1.0, 0.4176], ["Ga", 0.1667, 0.1667, 0.4176], ["Ga", 0.3333, 0.5, 0.4176], ["Ga", 0.5, 0.8333, 0.4176], ["Ga", 0.5, 0.3333, 0.4176], ["Ga", 0.6667, 0.6667, 0.4176], ["Ga", 0.8333, 1.0, 0.4176], ["Ga", 0.6667, 0.1667, 0.4176], ["Ga", 0.8333, 0.5, 0.4176], ["Ga", 0.0, 0.8333, 0.4176], ["Ga", 1.0, 0.3333, 0.4176], ["N", 0.0, 0.5, 0.4044], ["N", 0.1667, 0.8333, 0.4044], ["N", 0.0, 0.0, 0.4044], ["N", 0.1667, 0.3333, 0.4044], ["N", 0.3333, 0.6667, 0.4044], ["N", 0.3333, 0.1667, 0.4044], ["N", 0.5, 0.5, 0.4044], ["N", 0.6667, 0.8333, 0.4044], ["N", 0.5, 0.0, 0.4044], ["N", 0.6667, 0.3333, 0.4044], ["N", 0.8333, 0.6667, 0.4044], ["N", 0.8333, 0.1667, 0.4044], ["Ga", 0.0, 0.5, 0.3641], ["Ga", 0.1667, 0.8333, 0.3641], ["Ga", 0.0, 0.0, 0.3641], ["Ga", 0.1667, 0.3333, 0.3641], ["Ga", 0.3333, 0.6667, 0.3641], ["Ga", 0.3333, 0.1667, 0.3641], ["Ga", 0.5, 0.5, 0.3641], ["Ga", 0.6667, 0.8333, 0.3641], ["Ga", 0.5, 0.0, 0.3641], ["Ga", 0.6667, 0.3333, 0.3641], ["Ga", 0.8333, 0.6667, 0.3641], ["Ga", 0.8333, 0.1667, 0.3641], ["N", 0.1667, 0.6667, 0.3509], ["N", 0.3333, 1.0, 0.3509], ["N", 0.1667, 0.1667, 0.3509], ["N", 0.3333, 0.5, 0.3509], ["N", 0.5, 0.8333, 0.3509], ["N", 0.5, 0.3333, 0.3509], ["N", 0.6667, 0.6667, 0.3509], ["N", 0.8333, 1.0, 0.3509], ["N", 0.6667, 0.1667, 0.3509], ["N", 0.8333, 0.5, 0.3509], ["N", 0.0, 0.8333, 0.3509], ["N", 1.0, 0.3333, 0.3509], ["H", 0.3333, 1.0, 0.3299], ["H", 0.1667, 0.1667, 0.3299], ["H", 0.3333, 0.5, 0.3299], ["H", 0.5, 0.8333, 0.3299], ["H", 0.6667, 0.6667, 0.3299], ["H", 0.6667, 0.1667, 0.3299], ["H", 0.8333, 0.5, 0.3299], ["H", 0.0, 0.8333, 0.3299], ["H", 1.0, 0.3333, 0.3299], ["Ga", 0.9997, 0.499, 1.0], ["Ga", 0.1707, 0.8268, 0.9967], ["Ga", 0.0065, 0.0017, 0.0], ["Ga", 0.1655, 0.3335, 0.0006], ["Ga", 0.3294, 0.6692, 0.9978], ["Ga", 0.3356, 0.1676, 0.0017], ["Ga", 0.5014, 0.4976, 0.9999], ["Ga", 0.6614, 0.8314, 0.0006], ["Ga", 0.4893, 0.9907, 0.9983], ["Ga", 0.6646, 0.33, 0.0021], ["Ga", 0.8334, 0.672, 0.0016], ["Ga", 0.8312, 0.1681, 0.0011], ["N", 0.162, 0.6624, 0.0138], ["N", 0.3281, 0.9983, 0.0131], ["N", 0.1675, 0.1689, 0.013], ["N", 0.3351, 0.498, 0.0127], ["N", 0.4998, 0.8316, 0.014], ["N", 0.5027, 0.3336, 0.0151], ["N", 0.6665, 0.6667, 0.0132], ["N", 0.8357, 0.9998, 0.0114], ["N", 0.6613, 0.1624, 0.0137], ["N", 0.832, 0.5017, 0.0115], ["N", 0.0013, 0.8343, 0.013], ["N", 0.9994, 0.3321, 0.014], ["Ga", 0.1669, 0.667, 0.0532], ["Ga", 0.3326, 0.9989, 0.053], ["Ga", 0.167, 0.1675, 0.0536], ["Ga", 0.3338, 0.5005, 0.0529], ["Ga", 0.4991, 0.833, 0.0534], ["Ga", 0.5002, 0.3336, 0.0543], ["Ga", 0.6661, 0.6665, 0.0536], ["Ga", 0.8337, 0.9998, 0.0529], ["Ga", 0.6649, 0.165, 0.0536], ["Ga", 0.8338, 0.5004, 0.0534], ["Ga", 0.0015, 0.8339, 0.0532], ["Ga", 0.0004, 0.3336, 0.0538], ["N", 0.0, 0.5, 0.0667], ["N", 0.1667, 0.8333, 0.0667], ["N", 0.0, 0.0, 0.0667], ["N", 0.1667, 0.3333, 0.0667], ["N", 0.3333, 0.6667, 0.0667], ["N", 0.3333, 0.1667, 0.0667], ["N", 0.5, 0.5, 0.0667], ["N", 0.6667, 0.8333, 0.0667], ["N", 0.5, 0.0, 0.0667], ["N", 0.6667, 0.3333, 0.0667], ["N", 0.8333, 0.6667, 0.0667], ["N", 0.8333, 0.1667, 0.0667], ["Ga", 0.0, 0.5, 0.107], ["Ga", 0.1667, 0.8333, 0.107], ["Ga", 0.0, 0.0, 0.107], ["Ga", 0.1667, 0.3333, 0.107], ["Ga", 0.3333, 0.6667, 0.107], ["Ga", 0.3333, 0.1667, 0.107], ["Ga", 0.5, 0.5, 0.107], ["Ga", 0.6667, 0.8333, 0.107], ["Ga", 0.5, 0.0, 0.107], ["Ga", 0.6667, 0.3333, 0.107], ["Ga", 0.8333, 0.6667, 0.107], ["Ga", 0.8333, 0.1667, 0.107], ["N", 0.1667, 0.6667, 0.1202], ["N", 0.3333, 1.0, 0.1202], ["N", 0.1667, 0.1667, 0.1202], ["N", 0.3333, 0.5, 0.1202], ["N", 0.5, 0.8333, 0.1202], ["N", 0.5, 0.3333, 0.1202], ["N", 0.6667, 0.6667, 0.1202], ["N", 0.8333, 1.0, 0.1202], ["N", 0.6667, 0.1667, 0.1202], ["N", 0.8333, 0.5, 0.1202], ["N", 0.0, 0.8333, 0.1202], ["N", 1.0, 0.3333, 0.1202], ["Ga", 0.1667, 0.6667, 0.1606], ["Ga", 0.3333, 1.0, 0.1606], ["Ga", 0.1667, 0.1667, 0.1606], ["Ga", 0.3333, 0.5, 0.1606], ["Ga", 0.5, 0.8333, 0.1606], ["Ga", 0.5, 0.3333, 0.1606], ["Ga", 0.6667, 0.6667, 0.1606], ["Ga", 0.8333, 1.0, 0.1606], ["Ga", 0.6667, 0.1667, 0.1606], ["Ga", 0.8333, 0.5, 0.1606], ["Ga", 0.0, 0.8333, 0.1606], ["Ga", 1.0, 0.3333, 0.1606], ["N", 0.0, 0.5, 0.1738], ["N", 0.1667, 0.8333, 0.1738], ["N", 0.0, 0.0, 0.1738], ["N", 0.1667, 0.3333, 0.1738], ["N", 0.3333, 0.6667, 0.1738], ["N", 0.3333, 0.1667, 0.1738], ["N", 0.5, 0.5, 0.1738], ["N", 0.6667, 0.8333, 0.1738], ["N", 0.5, 0.0, 0.1738], ["N", 0.6667, 0.3333, 0.1738], ["N", 0.8333, 0.6667, 0.1738], ["N", 0.8333, 0.1667, 0.1738], ["Ga", 0.0, 0.5, 0.2141], ["Ga", 0.1667, 0.8333, 0.2141], ["Ga", 0.0, 0.0, 0.2141], ["Ga", 0.1667, 0.3333, 0.2141], ["Ga", 0.3333, 0.6667, 0.2141], ["Ga", 0.3333, 0.1667, 0.2141], ["Ga", 0.5, 0.5, 0.2141], ["Ga", 0.6667, 0.8333, 0.2141], ["Ga", 0.5, 0.0, 0.2141], ["Ga", 0.6667, 0.3333, 0.2141], ["Ga", 0.8333, 0.6667, 0.2141], ["Ga", 0.8333, 0.1667, 0.2141], ["N", 0.1667, 0.6667, 0.2273], ["N", 0.3333, 1.0, 0.2273], ["N", 0.1667, 0.1667, 0.2273], ["N", 0.3333, 0.5, 0.2273], ["N", 0.5, 0.8333, 0.2273], ["N", 0.5, 0.3333, 0.2273], ["N", 0.6667, 0.6667, 0.2273], ["N", 0.8333, 1.0, 0.2273], ["N", 0.6667, 0.1667, 0.2273], ["N", 0.8333, 0.5, 0.2273], ["N", 0.0, 0.8333, 0.2273], ["N", 1.0, 0.3333, 0.2273], ["H", 0.3333, 1.0, 0.2483], ["H", 0.1667, 0.1667, 0.2483], ["H", 0.3333, 0.5, 0.2483], ["H", 0.5, 0.8333, 0.2483], ["H", 0.6667, 0.6667, 0.2483], ["H", 0.6667, 0.1667, 0.2483], ["H", 0.8333, 0.5, 0.2483], ["H", 0.0, 0.8333, 0.2483], ["H", 1.0, 0.3333, 0.2483], ["Sn", 0.6622, 0.6489, 0.6402], ["O", 0.8063, 0.6445, 0.8164], ["Sn", 0.4093, 0.8625, 0.9377], ["O", 0.9698, 0.0968, 0.8218], ["O", 0.5809, 0.188, 0.6523], ["O", 0.3713, 0.7074, 0.8211], ["O", 0.2063, 0.19, 0.7733], ["O", 0.4636, 0.0556, 0.869], ["O", 0.2732, 0.5535, 0.8682], ["O", 0.988, 0.6469, 0.7508], ["O", 0.0054, 0.8562, 0.9135], ["O", 0.5258, 0.492, 0.6167], ["Si", 0.0244, 0.8561, 0.8803], ["O", 0.8422, 0.9878, 0.9348], ["O", 0.9578, 0.9805, 0.6959], ["Sn", 0.0313, 0.1504, 0.932], ["Sn", 0.5256, 0.7754, 0.7009], ["Si", 0.6903, 0.1866, 0.9485], ["O", 0.3213, 0.4815, 0.7672], ["Si", 0.2942, 0.5449, 0.9013], ["O", 0.9219, 0.6002, 0.649], ["O", 0.6734, 0.7824, 0.8182], ["O", 0.1177, 0.9214, 0.8118], ["O", 0.385, 0.2861, 0.871], ["O", 0.4633, 0.0311, 0.7485], ["Si", 0.5064, 0.3243, 0.952], ["O", 0.9817, 0.4547, 0.6148], ["Si", 0.7976, 0.1599, 0.8921], ["O", 0.0468, 0.5913, 0.7006], ["O", 0.652, 0.3112, 0.96], ["O", 0.794, 0.44, 0.72], ["O", 0.463, 0.913, 0.7023], ["Si", 0.6508, 0.6187, 0.8157], ["Si", 0.5353, 0.1382, 0.7742], ["O", 0.8222, 0.197, 0.9642], ["O", 0.9753, 0.2971, 0.717], ["Si", 0.5129, 0.0629, 0.7166], ["O", 0.7915, 0.7933, 0.6655], ["O", 0.0837, 0.7876, 0.9621], ["O", 0.5525, 0.5201, 0.8414], ["Si", 0.8352, 0.8202, 0.6986], ["O", 0.2024, 0.4763, 0.6639], ["O", 0.0518, 0.2173, 0.6613], ["O", 0.9704, 0.025, 0.6161], ["Si", 0.3522, 0.301, 0.9028], ["O", 0.5469, 0.049, 0.9596], ["O", 0.0112, 0.4876, 0.9627], ["Sn", 0.1412, 0.1066, 0.809], ["O", 0.9212, 0.8936, 0.8636], ["O", 0.7778, 0.2244, 0.8634], ["O", 0.4769, 0.1764, 0.7028], ["Si", 0.1378, 0.4732, 0.9508], ["O", 0.5029, 0.9836, 0.6146], ["Si", 0.9343, 0.6063, 0.7194], ["O", 0.0659, 0.6336, 0.8034], ["O", 0.3707, 0.1936, 0.965], ["Sn", 0.6057, 0.1421, 0.8407], ["O", 0.6211, 0.9684, 0.6565], ["Sn", 0.5327, 0.8565, 0.8024], ["Sn", 0.4827, 0.8014, 0.6341], ["Si", 0.8625, 0.4473, 0.634], ["O", 0.2845, 0.7948, 0.8626], ["O", 0.8482, 0.3588, 0.6638], ["O", 0.336, 0.829, 0.9747], ["O", 0.3639, 0.4513, 0.907], ["Sn", 0.6666, 0.3141, 0.6874], ["O", 0.5766, 0.945, 0.9148], ["O", 0.6206, 0.8045, 0.9634], ["Si", 0.0046, 0.8536, 0.9468], ["O", 0.8794, 0.7085, 0.709], ["O", 0.5418, 0.4738, 0.9642], ["O", 0.2058, 0.3498, 0.6157], ["O", 0.8338, 0.7616, 0.9552], ["Si", 0.202, 0.3413, 0.6484], ["O", 0.1991, 0.1795, 0.9121], ["Si", 0.7368, 0.8249, 0.941], ["O", 0.3788, 0.6274, 0.7221], ["Sn", 0.9939, 0.0169, 0.6555], ["O", 0.9937, 0.7082, 0.8664], ["O", 0.3372, 0.2869, 0.8202], ["O", 0.6775, 0.0131, 0.8254], ["O", 0.7739, 0.1644, 0.6179], ["O", 0.3189, 0.6716, 0.6149], ["O", 0.2878, 0.5806, 0.9634], ["Si", 0.6326, 0.0912, 0.6357], ["O", 0.7141, 0.392, 0.617], ["Si", 0.4687, 0.3495, 0.8431], ["O", 0.9757, 0.4198, 0.7697], ["O", 0.4906, 0.0376, 0.8025], ["Si", 0.5876, 0.8319, 0.8961], ["O", 0.7222, 0.2058, 0.9159], ["O", 0.4841, 0.3086, 0.9192], ["O", 0.3736, 0.1602, 0.6137], ["Si", 0.0642, 0.5876, 0.7718], ["O", 0.7405, 0.9888, 0.8806], ["O", 0.3239, 0.312, 0.6594], ["Sn", 0.8101, 0.957, 0.8434], ["O", 0.0616, 0.882, 0.6531], ["O", 0.7033, 0.1969, 0.7722], ["Si", 0.3139, 0.9348, 0.8796], ["Si", 0.3549, 0.6301, 0.7552], ["O", 0.4045, 0.7046, 0.9115], ["O", 0.4995, 0.2611, 0.7732], ["Si", 0.9938, 0.75, 0.6329], ["Sn", 0.0013, 0.7317, 0.8262], ["O", 0.5793, 0.3016, 0.8341], ["O", 0.8429, 0.713, 0.6156], ["O", 0.6233, 0.4503, 0.6659], ["O", 0.0555, 0.0119, 0.9606], ["O", 0.1483, 0.4868, 0.9175], ["Sn", 0.0356, 0.4184, 0.6853], ["O", 0.957, 0.2135, 0.901], ["O", 0.6338, 0.7839, 0.6147], ["O", 0.6662, 0.7572, 0.9111], ["O", 0.6884, 0.1649, 0.7135], ["O", 0.5224, 0.7809, 0.8652], ["Sn", 0.838, 0.2969, 0.7427], ["Sn", 0.3943, 0.3614, 0.7795], ["O", 0.3014, 0.9096, 0.9124], ["O", 0.1187, 0.3138, 0.9596], ["O", 0.701, 0.8023, 0.7158], ["O", 0.5066, 0.6836, 0.664], ["O", 0.4985, 0.7738, 0.7661], ["Sn", 0.4782, 0.3107, 0.6387], ["Si", 0.359, 0.7064, 0.8542], ["O", 0.1876, 0.9662, 0.8723], ["O", 0.107, 0.7653, 0.6111], ["O", 0.2243, 0.6528, 0.7617], ["O", 0.5702, 0.5402, 0.7882]]}, "definitions": "The barrier for holes is the channel's valence edge less the insulator's, and that for electrons is the insulator's conduction edge less the channel's. By our own rule, the glass's valence edge passes over one filled level for every 20 anions, which in oxides usually puts it 0.2 to 0.7 eV under the highest, and with nitrogen can put it further. Its conduction edge passes over up to as many empty levels that are spread over fewer than ten atoms.", "run_times": ["r²SCAN and HSE06 on the channel's crystal (4 atoms): 11 s on 16 vCPUs (Intel Xeon).", "melt, quench and vibrations of the glass with PET-MAD, 6 runs (114 atoms): 1,793 to 2,736 s each on 4 vCPUs (AMD EPYC).", "r²SCAN relaxation of the glass in the DFT code, 6 runs (114 atoms): 236 to 503 s each on 16 vCPUs (AMD EPYC).", "levels of the glass in the DFT code, once with HSE06 and twice with dielectric-dependent PBE0, 6 runs (114 atoms): 287 to 449 s each on 16 vCPUs (AMD EPYC).", "melt and quench of the insulator on the channel with PET-MAD, 10 runs (297 atoms): 664 to 1,768 s each on 16 vCPUs (AMD EPYC, Intel Xeon).", "r²SCAN relaxation of the stack in the DFT code, 10 runs (387 atoms): 360 to 1,059 s each on 16 vCPUs (AMD EPYC, Intel Xeon)."]}